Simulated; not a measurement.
{"formula": "SrNi4As2", "space_group": "R-3m", "property": "Bader charges", "method": {"name": "r²SCAN, with Bader's analysis of the density", "program": "our DFT code", "known_error": "In our tests on over 100 crystals, our DFT code's and VASP's mean charges of an element differed by 0.01 e in the median, and by about 0.3 e at most, in perchlorates, where our DFT code's match a calculation with all the electrons."}, "notes": ["Sites are numbered by element in the order of the structure's list, and are given only where an element's atoms differ by 0.05 e or more.", "A Bader charge is not an oxidation state: in a salt it's usually smaller, and in an alloy it also counts how the atoms share the space.", "Our own script averages the atoms' charges, and gives any maximum of the density on a bond between two like atoms of a non-metal or metalloid to those atoms.", "Electrons between the atoms, as in an electride, count as an atom's unless the density has a maximum there."], "structure": {"cell": {"a": 3.987, "c": 23.646}, "sites": [["Sr", "3a", 0, 0, 0], ["Ni", "6c", 0, 0, 0.1455], ["Ni", "6c", 0, 0, 0.4463], ["As", "6c", 0, 0, 0.2442]], "relaxed_in": "r²SCAN", "starting_structure": "a calculated one from the Alexandria database"}, "values": {"mean_charges_e": {"Sr": 1.36, "Ni": 0.0, "As": -0.69}, "charges_of_unlike_sites_e": {"Ni1": 0.07, "Ni2": -0.06}, "mean_basin_volumes_Å3": {"Sr": 18.7, "Ni": 11.9, "As": 21.2}}, "ground_state": {"method": "r²SCAN", "program": "our DFT code", "energy_above_hull_meV_per_atom": 43, "magnetic_order": "none"}, "run_times": {"this_property": ["Our DFT code, r²SCAN single point with Bader charges (7 atoms, 1,024 k-points): 25 s on 4 vCPUs (AMD EPYC)."]}}